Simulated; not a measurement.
{"title": "Co-reactant's ligand exchange, on α-cristobalite SiO₂(101) with 4.9 single silanols per nm²: first SiH₂I₂ binds at O–H and loses I as HI; and in this step H₂O replaces the grafted group's I with OH, releasing HI", "sort": "co-reactant's ligand exchange", "process": "Steps of this sort occur in a co-reactant's half-cycle of atomic layer deposition. These molecules and this surface are one of many combinations that were calculated for comparison, and need not be a working process.", "equation": "O–SiH₂I* + H₂O → O–SiH₂(OH)* + HI", "notation": "A star marks what is bound to the surface. The atoms before a grafted atom count the surface's hydrogens that its ligands have taken, and it may be bonded to more.", "surface": "α-cristobalite SiO₂(101) with 4.9 single silanols per nm², carrying the product of O–H* + SiH₂I₂ → O–SiH₂I* + HI. Its Si atom is bonded to one O of the face's own", "molecules": ["SiH₂I₂, diiodosilane", "H₂O, water", "HI, hydrogen iodide"], "series": [{"series": "on several surfaces: first SiH₂I₂ binds at X–H and loses I as HI; and in this step H₂O replaces the grafted group's I with OH, releasing HI", "what_changes": "the surface", "here": "α-cristobalite SiO₂(101) with 4.9 single silanols per nm²"}, {"series": "on α-cristobalite SiO₂(101) with 4.9 single silanols per nm²: first SiH₂L₂ binds at O–H and loses L as HL; and in this step H₂O replaces the grafted group's L with OH, releasing HL", "what_changes": "the ligand L", "here": "I"}, {"series": "on α-cristobalite SiO₂(101) with 4.9 single silanols per nm²: first a precursor of Si binds at O–H and loses I as HI; and in this step H₂O replaces the grafted group's I with OH, releasing HI", "what_changes": "the rest of the precursor", "here": "SiH₂I₂"}, {"series": "on α-cristobalite SiO₂(101) with 4.9 single silanols per nm²: first SiH₂I₂ binds at O–H and loses I as HI; and in this step H₂O replaces the grafted group's L with OH, releasing HL", "what_changes": "which ligand L reacts", "here": "I"}, {"series": "on α-cristobalite SiO₂(101) with 4.9 single silanols per nm²: first SiH₂I₂ binds at O–H and loses I as HI; and in this step HY replaces the grafted group's I with Y, releasing HI", "what_changes": "the molecule HY", "here": "H₂O"}, {"series": "on α-cristobalite SiO₂(101) with 4.9 single silanols per nm²: first SiH₂I₂ binds at O–H and loses I as HI; and in this step H₂O replaces the grafted group's I with OH, releasing HI, with or without a helper, whose own adsorption counts in energies from the gas", "what_changes": "the helping molecule", "here": "none"}], "method": {"slab": "The slab was cut from the bulk crystal, with two sheets of tetrahedra. Its lowest layers are held at the bulk's places, and their cut bonds are capped with H. Its top was annealed with the learned potential PET-MAD-S 1.6, and r²SCAN+rVV10 then chose among several forms. The cell has r²SCAN+rVV10's own lattice constants. For this record DFT relaxed all but the 40 held atoms of the slab's 115 (Si₃₃H₁₇O₆₄I), in a periodic cell of 12.86 by 12.86 Å at 99° (1.63 nm²) that is 25 Å high.", "dft": "Plane-wave PAW DFT in our DFT code, with a cutoff of 540 eV (around which the plane waves fade out), the Γ point alone, Gaussian smearing of 0.01 eV and a dipole correction. Each gas is one molecule in a box, at the same cutoff. Structures were converged on r²SCAN+rVV10's own forces, to 0.03 eV/Å unless a doubt says otherwise, by our optimiser, in which a learned potential only chooses the next point. Each energy is then a single point with a search for lower electronic states, magnetic ones included. The values in HSE06-D3(BJ), rev-vdW-DF2, RPBE and ωB97M-V are such single points on r²SCAN+rVV10's structures, and not those methods' own minima or saddles. RPBE has no dispersion term, so can put a state that dispersion binds, as it does a large adsorbed molecule, far too high.", "search": "Paths were searched with the potential PET-MAD (PET-MAD-S 1.6, learned from r²SCAN without spin), with D3(BJ) added. From 3 choices of reacting atoms it relaxed 199 poses with the bonds half made, tried to climb from 32 of them to saddles, and drove the bonds from 20 other starts, and found 24 paths, repeats included. The choices were of these sorts: at the grafted Si, with the molecule's hydrogen going straight to the I; at the grafted Si, with the molecule's proton passed on by an OH bonded to one Si. A second learned potential made 172 further searches for saddles and relaxed 200 poses of the adsorbed gas. 4 of the lowest paths were then tried in DFT. The record gives one that runs downhill from the gas if there is one, and otherwise the lowest, preferring those without side reactions. Each saddle has a negative curvature in DFT, and was followed down on both sides. A lower path, or another reaction altogether, may exist. Any barrier between the gas and the path's start wasn't searched for in DFT.", "clusters": "A value “on a cluster” is the slab's in ωB97M-V, plus the named method's less ωB97M-V's on H9IO3Si2, which is cut from each structure around the reacting atoms, with H on its 4 cut bonds. A gas is its own cluster. Those runs are our DFT code's, all-electron and scalar-relativistic, with the functionals in x2c-TZVPPall with added diffuse functions, and with no counterpoise correction. CCSD(T) is on restricted Hartree–Fock orbitals, with a frozen core and frozen natural orbitals, in x2c-TZVPPall, and MP2 adds the step to x2c-QZVPPall with diffuse functions, without extrapolating. Whatever the cluster leaves out, such as most of a molecule's binding by dispersion, stays the hybrid's. As a test of the cut, the change from r²SCAN+rVV10 to ωB97M-V in the barrier differs by 0.01 eV between cluster and slab, or 1% of that value.", "zero_point_terms": "They are harmonic, from the vibrations of 11 atoms at and around the reacting bonds, with all the others held. Each is for r²SCAN+rVV10's own states, and needn't suit a method whose value is between others.", "warnings": "The optimiser's points go through the program's interface for dynamics, which can warn of a trajectory's energy whenever the search jumps to an unrelated structure. A real change of electronic state at a given structure shows against its single point, and is then listed as a doubt."}, "known_errors": ["This sort of step missed our check against measurements. Against 4 measured apparent activation energies, of silanes with silica's OH and of water with Al–CH₃, with zero-point terms added, r²SCAN+rVV10 was off by 0.27 eV on average (31% of their mean size), and too low in 2. On the same structures the error was 0.26 eV (30%) in HSE06-D3(BJ), 0.28 eV (33%) in rev-vdW-DF2, 0.48 eV (56%) in RPBE. Of 5 differences over 0.3 eV between those cases, r²SCAN+rVV10 had the right sign in 3, and was off by 0.45 eV (55%) on average. One reference was measured in supercritical CO₂, and one is our slope through two measured rates. No barrier of a metal precursor, or on a nitride, was checked. As a rough test of energies, one molecule's ligand exchanges in r²SCAN+rVV10 released this share of a whole cycle's measured heat, which includes the film's condensation: 72% for Al₂O₃.", "In 97 random steps of this kind, searched with one potential, a second search with twice the tries found a path more than 0.1 eV lower, or one with no barrier, in 16, where barriers averaged 0.9 eV. Three slower ones hadn't ended, and neither search can find a mechanism that wasn't among its routes.", "On our structures, mostly of non-metals, VASP's single points repeated 133 of r²SCAN+rVV10's barriers to 0.008 eV on average (1% of their mean size), and 159 reaction energies to 0.012 eV (1%). A finer k-mesh moved such values by under 0.01 eV on average (under 1%), and by 0.17 eV at most.", "Energies are electronic ones, extrapolated to no smearing, with no zero-point, thermal or entropy terms and no spin–orbit coupling. They hold for this slab and coverage, and the slab's size wasn't varied for this case."], "reacting_bonds": {"site_and_mechanism": "at the grafted Si, with the molecule's proton passed on by an OH bonded to one Si", "bonds_to_form": ["Si112–O116", "H117–O98", "H102–I115"], "bonds_to_break": ["O116–H117", "O98–H102", "Si112–I115"]}, "outcome": "Two saddles were found on the path.", "values": [{"quantity": "barrier", "definition": "The energy of saddle 1 less that of the adsorbed complex. It's the path's largest rise from a minimum to a later saddle. The path itself starts 0.37 eV above the latter, and no barrier between those two was calculated.", "eV": {"r²SCAN+rVV10": 0.56, "CCSD(T) on a cluster": 0.68, "HSE06-D3(BJ)": 0.6, "rev-vdW-DF2": 0.6, "RPBE": 0.77, "ωB97M-V": 0.61}, "agreement": "The slab's 4 methods with dispersion span 0.05 eV, or 9% of r²SCAN+rVV10's value.", "zero_point_term_to_add_eV": {"r²SCAN+rVV10": 0.01}}, {"quantity": "saddle's energy from the gas", "definition": "The energy of saddle 1 less that of the reactants apart. It's negative where the saddle lies below the gas's level.", "eV": {"r²SCAN+rVV10": -0.19, "CCSD(T) on a cluster": 0.02, "HSE06-D3(BJ)": -0.12, "rev-vdW-DF2": -0.09, "RPBE": 0.4, "ωB97M-V": -0.06}, "agreement": "The slab's 4 methods with dispersion agree on the sign, and span 0.13 eV, or 68% of r²SCAN+rVV10's value. RPBE, without dispersion, has the opposite sign to r²SCAN+rVV10.", "zero_point_term_to_add_eV": {"r²SCAN+rVV10": 0.13}}, {"quantity": "reverse barrier", "definition": "The energy of saddle 1 less that of intermediate 2. It's the largest such rise on the way back from the path's end. In CCSD(T) on a cluster, another of the path's saddles or minima gives a larger value, which is the one given.", "eV": {"r²SCAN+rVV10": 0.74, "CCSD(T) on a cluster": 0.78, "HSE06-D3(BJ)": 0.75, "rev-vdW-DF2": 0.74, "RPBE": 0.66, "ωB97M-V": 0.66}, "agreement": "The slab's 4 methods with dispersion span 0.09 eV, or 12% of r²SCAN+rVV10's value.", "zero_point_term_to_add_eV": {"r²SCAN+rVV10": 0.09}}, {"quantity": "adsorption energy", "definition": "The energy of the adsorbed complex less that of the reactants apart. It's negative where the gas binds, before it reacts. Only places near the reacting sites were searched.", "eV": {"r²SCAN+rVV10": -0.74, "CCSD(T) on a cluster": -0.65, "HSE06-D3(BJ)": -0.72, "rev-vdW-DF2": -0.69, "RPBE": -0.37, "ωB97M-V": -0.68}, "agreement": "The slab's 4 methods with dispersion agree on the sign, and span 0.06 eV, or 8% of r²SCAN+rVV10's value. RPBE, without dispersion, has the same sign as r²SCAN+rVV10.", "zero_point_term_to_add_eV": {"r²SCAN+rVV10": 0.12}}, {"quantity": "reaction energy", "definition": "The energy of the products apart less that of the reactants apart. It's negative where the step releases energy. The surface after was relaxed from this path's end, and may not be in its lowest form.", "eV": {"r²SCAN+rVV10": -0.46, "CCSD(T) on a cluster": -0.48, "HSE06-D3(BJ)": -0.31, "rev-vdW-DF2": -0.45, "RPBE": -0.34, "ωB97M-V": -0.45}, "agreement": "The slab's 4 methods with dispersion agree on the sign, and span 0.15 eV, or 33% of r²SCAN+rVV10's value. RPBE, without dispersion, has the same sign as r²SCAN+rVV10.", "zero_point_term_to_add_eV": {"r²SCAN+rVV10": -0.03}}, {"quantity": "reaction energy before anything leaves", "definition": "The energy of the path's end less that of the reactants apart.", "eV": {"r²SCAN+rVV10": -0.75, "CCSD(T) on a cluster": -0.76, "HSE06-D3(BJ)": -0.68, "rev-vdW-DF2": -0.7, "RPBE": -0.26, "ωB97M-V": -0.72}, "agreement": "The slab's 4 methods with dispersion agree on the sign, and span 0.07 eV, or 9% of r²SCAN+rVV10's value. RPBE, without dispersion, has the same sign as r²SCAN+rVV10.", "zero_point_term_to_add_eV": {"r²SCAN+rVV10": 0.0}}, {"quantity": "desorption energy of what leaves", "definition": "The energy of the products apart less that of the path's end. It includes the surface's relaxation afterwards, and no barrier to it was searched for.", "eV": {"r²SCAN+rVV10": 0.29, "CCSD(T) on a cluster": 0.27, "HSE06-D3(BJ)": 0.38, "rev-vdW-DF2": 0.26, "RPBE": -0.07, "ωB97M-V": 0.27}, "agreement": "The slab's 4 methods with dispersion agree on the sign, and span 0.12 eV, or 41% of r²SCAN+rVV10's value. RPBE, without dispersion, has the opposite sign to r²SCAN+rVV10.", "zero_point_term_to_add_eV": {"r²SCAN+rVV10": -0.03}}], "rate_constants": {"about": "log₁₀ of rates in s⁻¹ over one saddle at one site, by harmonic transition-state theory. Each takes its method's energies, and r²SCAN+rVV10's quantum vibrations of the atoms that the zero-point terms cover, with those under 50 cm⁻¹ raised to that. The spread is that of the methods with dispersion. It isn't the whole error, since tunnelling, other paths, anharmonic motion and the other atoms' entropy are left out. None is given where a barrier is too low for the theory, or from a molecule that the method binds by under 3kT. They haven't been checked against measurements, and aren't rates of growth or etching.", "tables": [{"of": "From the gas over saddle 1. It's for a free site and an ideal gas at 1 Torr, and holds while adsorbed molecules mostly desorb again. None is given where they would mostly fill the site.", "rates": [{"celsius": 100, "log10_per_second": {"r²SCAN+rVV10": 2.4, "CCSD(T) on a cluster": -0.4, "HSE06-D3(BJ)": 1.5, "rev-vdW-DF2": 1.2, "RPBE": -5.5, "ωB97M-V": 0.8}, "spread_in_decades": 2.8}, {"celsius": 200, "log10_per_second": {"r²SCAN+rVV10": 2.1, "CCSD(T) on a cluster": -0.2, "HSE06-D3(BJ)": 1.4, "rev-vdW-DF2": 1.1, "RPBE": -4.2, "ωB97M-V": 0.8}, "spread_in_decades": 2.3}, {"celsius": 300, "log10_per_second": {"r²SCAN+rVV10": 1.9, "CCSD(T) on a cluster": 0.0, "HSE06-D3(BJ)": 1.3, "rev-vdW-DF2": 1.1, "RPBE": -3.3, "ωB97M-V": 0.8}, "spread_in_decades": 1.9}, {"celsius": 400, "log10_per_second": {"r²SCAN+rVV10": 1.7, "CCSD(T) on a cluster": 0.2, "HSE06-D3(BJ)": 1.2, "rev-vdW-DF2": 1.0, "RPBE": -2.7, "ωB97M-V": 0.8}, "spread_in_decades": 1.5}]}, {"of": "From the adsorbed complex over saddle 1. The molecule can desorb instead, so this doesn't rank gases by how readily they react.", "rates": [{"celsius": 100, "log10_per_second": {"r²SCAN+rVV10": 4.4, "CCSD(T) on a cluster": 2.8, "HSE06-D3(BJ)": 3.8, "rev-vdW-DF2": 3.9, "RPBE": 1.6, "ωB97M-V": 3.7}, "spread_in_decades": 1.6}, {"celsius": 200, "log10_per_second": {"r²SCAN+rVV10": 6.0, "CCSD(T) on a cluster": 4.7, "HSE06-D3(BJ)": 5.5, "rev-vdW-DF2": 5.5, "RPBE": 3.8, "ωB97M-V": 5.4}, "spread_in_decades": 1.3}, {"celsius": 300, "log10_per_second": {"r²SCAN+rVV10": 7.0, "CCSD(T) on a cluster": 5.9, "HSE06-D3(BJ)": 6.6, "rev-vdW-DF2": 6.6, "RPBE": 5.2, "ωB97M-V": 6.5}, "spread_in_decades": 1.1}, {"celsius": 400, "log10_per_second": {"r²SCAN+rVV10": 7.7, "CCSD(T) on a cluster": 6.8, "HSE06-D3(BJ)": 7.4, "rev-vdW-DF2": 7.4, "RPBE": 6.1, "ωB97M-V": 7.3}, "spread_in_decades": 0.9}]}, {"of": "Backwards from intermediate 2 over saddle 1. The molecule can desorb instead, so this doesn't rank gases by how readily they react. In CCSD(T) on a cluster another saddle or minimum gives a larger rise, so there the step is probably slower.", "rates": [{"celsius": 100, "log10_per_second": {"r²SCAN+rVV10": 1.2, "CCSD(T) on a cluster": 1.8, "HSE06-D3(BJ)": 1.0, "rev-vdW-DF2": 1.2, "RPBE": null, "ωB97M-V": 2.3}, "spread_in_decades": 1.3}, {"celsius": 200, "log10_per_second": {"r²SCAN+rVV10": 3.6, "CCSD(T) on a cluster": null, "HSE06-D3(BJ)": 3.5, "rev-vdW-DF2": 3.6, "RPBE": null, "ωB97M-V": 4.5}}, {"celsius": 300, "log10_per_second": {"r²SCAN+rVV10": 5.2, "CCSD(T) on a cluster": null, "HSE06-D3(BJ)": 5.1, "rev-vdW-DF2": 5.2, "RPBE": null, "ωB97M-V": 5.9}}, {"celsius": 400, "log10_per_second": {"r²SCAN+rVV10": 6.3, "CCSD(T) on a cluster": null, "HSE06-D3(BJ)": 6.2, "rev-vdW-DF2": 6.3, "RPBE": null, "ωB97M-V": 6.9}}]}]}, "notes": ["O116–H117 parted between intermediate 1 and intermediate 2, along a rough scan that rose by 0.01 eV at most and stayed below the highest saddle.", "Where two minima follow each other on the path, the saddle between them wasn't located. They can differ in conformation or in bonding.", "A separate search over sites and conformers found no product of this equation alone that lies more than 0.05 eV below this path's."], "states": {"about": "All of these are r²SCAN+rVV10's, unless a key names another method. An atom's number is its place in the cell, and a bonded neighbour is any atom within about 1.3 times the sum of the covalent radii, which at a saddle can be a mere contact. Energies count from the surface before the step, with any arriving gas far away. An imaginary wavenumber is from DFT's curvature along a direction that the optimiser's model gave, so its size is a lower limit. Stiff vibrations are the harmonic ones above 1300 cm⁻¹, of the atoms around the reacting bonds alone. A slab's gap and edges are those of the whole thin slab at its k-points, surface states and underside included, so they aren't the material's own. Where a molecule has no bound empty level, its LUMO is a state of its box. The dipole is the whole cell's, and is positive where its positive end is on top.", "in_order": [{"state": "the surface before the step", "is": "a minimum", "lengths_Å": {"H102–I115": 3.55, "O98–H102": 0.96, "Si112–I115": 2.47}, "stiff_vibrations_per_cm": [2265, 2279, 3869], "bonded_neighbours_Å": {"O98": "H102 0.96, Si74 1.63", "H102": "O98 0.96", "Si112": "H113 1.47, H114 1.47, O105 1.61, I115 2.47", "I115": "Si112 2.47"}, "bader_charges_e": {"O98": -1.45, "H102": 0.61, "Si112": 2.86, "I115": -0.63}, "gap_eV": {"r²SCAN+rVV10": 5.67, "HSE06-D3(BJ)": 6.3}, "band_edges_from_the_vacuum_eV": {"r²SCAN+rVV10": {"highest_filled": -7.12, "lowest_empty": -1.45}, "HSE06-D3(BJ)": {"highest_filled": -7.58, "lowest_empty": -1.28}}, "dipole_e_Å": 0.02}, {"state": "the arriving gas", "is": "a molecule of H₂O", "lengths_Å": {"O116–H117": 0.96}, "stiff_vibrations_per_cm": [1642, 3811, 3913], "bonded_neighbours_Å": {"O116": "H117 0.96, H118 0.96", "H117": "O116 0.96"}, "bader_charges_e": {"O116": -1.13, "H117": 0.57}, "homo_lumo_gap_eV": {"r²SCAN+rVV10": 7.22, "HSE06-D3(BJ)": 7.97}}, {"state": "the adsorbed complex", "is": "a minimum off the path, the lowest that was found with the gas whole, which may lie at another site", "energy_eV": -0.74, "lengths_Å": {"O116–H117": 0.98, "H117–O106": 1.73, "O116–H104": 1.83}, "stiff_vibrations_per_cm": [1653, 2262, 2312, 3379, 3521, 3836], "bonded_neighbours_Å": {"H104": "O100 0.98", "O106": "H109 0.97, Si82 1.64", "O116": "H118 0.96, H117 0.98", "H117": "O116 0.98"}, "bader_charges_e": {"H104": 0.64, "O106": -1.44, "O116": -1.21, "H117": 0.64, "sum over the atoms from the gas": 0.02}, "gap_eV": {"r²SCAN+rVV10": 5.75, "HSE06-D3(BJ)": 6.34}, "dipole_e_Å": 0.2}, {"state": "the path's start", "is": "a minimum", "energy_eV": -0.38, "lengths_Å": {"Si112–O116": 2.93, "H117–O98": 2.0, "H102–I115": 3.22, "O116–H117": 0.97, "O98–H102": 0.96, "Si112–I115": 2.48}}, {"state": "saddle 1", "is": "a saddle", "energy_eV": -0.19, "lengths_Å": {"Si112–O116": 1.89, "H117–O98": 1.67, "H102–I115": 2.67, "O116–H117": 1.0, "O98–H102": 0.97, "Si112–I115": 2.76}, "angles_deg": {"H117–O116–Si112": 117, "I115–Si112–O116": 82, "O116–H117–O98": 175, "H102–O98–H117": 102, "O98–H102–I115": 126, "Si112–I115–H102": 89}, "imaginary_wavenumber_per_cm": 130, "stiff_vibrations_per_cm": [1669, 2133, 2189, 3117, 3352, 3648], "bonded_neighbours_Å": {"O98": "H102 0.97, Si74 1.63", "H102": "O98 0.97", "Si112": "H114 1.48, H113 1.49, O105 1.63, O116 1.89, I115 2.76", "I115": "Si112 2.76", "O116": "H118 0.99, H117 1.00, Si112 1.89", "H117": "O116 1.00"}, "bader_charges_e": {"O98": -1.47, "H102": 0.63, "Si112": 2.92, "I115": -0.59, "O116": -1.36, "H117": 0.66}, "gap_eV": {"r²SCAN+rVV10": 4.63, "HSE06-D3(BJ)": 5.3}, "dipole_e_Å": -0.45}, {"state": "intermediate 1", "is": "a minimum", "energy_eV": -0.54, "lengths_Å": {"Si112–O116": 1.72, "H117–O98": 1.36, "H102–I115": 2.24, "O116–H117": 1.1, "O98–H102": 1.02, "Si112–I115": 3.72}}, {"state": "intermediate 2", "is": "a minimum", "energy_eV": -0.93, "lengths_Å": {"Si112–O116": 1.67, "H117–O98": 1.06, "H102–I115": 2.07, "O116–H117": 1.43, "O98–H102": 1.08, "Si112–I115": 5.19}, "stiff_vibrations_per_cm": [1559, 1807, 2238, 2278, 2297, 3477], "bonded_neighbours_Å": {"O98": "H117 1.06, H102 1.08, Si74 1.68", "H102": "O98 1.08, I115 2.07", "Si112": "H114 1.47, H113 1.47, O105 1.61, O116 1.67", "I115": "H102 2.07", "O116": "H118 0.98, Si112 1.67", "H117": "O98 1.06"}, "bader_charges_e": {"O98": -1.44, "H102": 0.56, "Si112": 3.09, "I115": -0.62, "O116": -1.45, "H117": 0.68}, "gap_eV": {"r²SCAN+rVV10": 4.42, "HSE06-D3(BJ)": 5.07}, "dipole_e_Å": -0.44}, {"state": "saddle 2", "is": "a saddle", "energy_eV": -0.71, "lengths_Å": {"Si112–O116": 1.65, "H117–O98": 0.98, "H102–I115": 1.62, "O116–H117": 1.8, "O98–H102": 3.04, "Si112–I115": 6.5}, "angles_deg": {"H117–O116–Si112": 110, "I115–Si112–O116": 145, "O116–H117–O98": 166, "H102–O98–H117": 106, "O98–H102–I115": 119, "Si112–I115–H102": 98}, "imaginary_wavenumber_per_cm": 179, "stiff_vibrations_per_cm": [2243, 2271, 2301, 3449, 3645], "bonded_neighbours_Å": {"O98": "H117 0.98, Si74 1.62", "H102": "I115 1.62", "Si112": "H114 1.47, H113 1.48, O105 1.62, O116 1.65", "I115": "H102 1.62", "O116": "H118 0.97, Si112 1.65", "H117": "O98 0.98"}, "bader_charges_e": {"O98": -1.5, "H102": -0.02, "Si112": 3.1, "I115": 0.06, "O116": -1.46, "H117": 0.65}, "gap_eV": {"r²SCAN+rVV10": 5.6, "HSE06-D3(BJ)": 6.31}, "dipole_e_Å": 0.05}, {"state": "intermediate 3", "is": "a minimum", "energy_eV": -0.73, "lengths_Å": {"Si112–O116": 1.65, "H117–O98": 0.98, "H102–I115": 1.62, "O116–H117": 1.8, "O98–H102": 3.86, "Si112–I115": 6.37}}, {"state": "the path's end", "is": "a minimum", "energy_eV": -0.75, "lengths_Å": {"Si112–O116": 1.65, "H117–O98": 0.98, "H102–I115": 1.62, "O116–H117": 1.8, "O98–H102": 4.62, "Si112–I115": 4.67}, "stiff_vibrations_per_cm": [2215, 2244, 2269, 3467, 3654], "bonded_neighbours_Å": {"O98": "H117 0.98, Si74 1.62", "H102": "I115 1.62", "Si112": "H114 1.47, H113 1.48, O105 1.62, O116 1.65", "I115": "H102 1.62", "O116": "H118 0.97, Si112 1.65", "H117": "O98 0.98"}, "bader_charges_e": {"O98": -1.49, "H102": 0.0, "Si112": 3.1, "I115": 0.03, "O116": -1.46, "H117": 0.65}, "gap_eV": {"r²SCAN+rVV10": 5.75, "HSE06-D3(BJ)": 6.41}, "dipole_e_Å": 0.0}, {"state": "the surface after the step", "is": "a minimum", "lengths_Å": {"Si112–O116": 1.64, "H117–O98": 0.98, "O116–H117": 1.81}, "stiff_vibrations_per_cm": [2247, 2266, 3471, 3638], "bonded_neighbours_Å": {"O98": "H117 0.98, Si74 1.62", "Si112": "H114 1.47, H113 1.48, O105 1.62, O116 1.64", "O116": "H118 0.97, Si112 1.64", "H117": "O98 0.98"}, "bader_charges_e": {"O98": -1.49, "Si112": 3.1, "O116": -1.46, "H117": 0.65}, "gap_eV": {"r²SCAN+rVV10": 6.57, "HSE06-D3(BJ)": 7.5}, "band_edges_from_the_vacuum_eV": {"r²SCAN+rVV10": {"highest_filled": -8.07, "lowest_empty": -1.5}, "HSE06-D3(BJ)": {"highest_filled": -8.8, "lowest_empty": -1.29}}, "dipole_e_Å": -0.03}, {"state": "the leaving gas", "is": "a molecule of HI", "lengths_Å": {"H102–I115": 1.61}, "stiff_vibrations_per_cm": [2320], "bonded_neighbours_Å": {"H102": "I115 1.61", "I115": "H102 1.61"}, "bader_charges_e": {"H102": -0.06, "I115": 0.06}, "homo_lumo_gap_eV": {"r²SCAN+rVV10": 5.62, "HSE06-D3(BJ)": 6.2}}]}, "structures": {"about": "Positions in Å of the reacting groups and the atoms that hold them, with the vacuum along +z. The slab is periodic in its plane, so two bonded atoms may be printed a cell apart. The minima and saddles are r²SCAN+rVV10's.", "the path's start": "Si74 1.18 10.58 12.37; O98 1.29 11.08 13.92; H102 1.15 11.99 14.17; O105 4.95 11.64 14.23; Si112 5.03 11.98 15.82; H113 5.37 10.82 16.64; H114 6.01 13.08 15.99; I115 2.93 12.98 16.66; O116 3.26 9.66 15.61; H117 2.54 10.03 15.08; H118 3.76 9.10 14.99", "saddle 1": "Si74 1.19 10.55 12.38; O98 1.35 10.89 13.97; H102 1.23 11.75 14.39; O105 5.02 11.59 14.18; Si112 4.76 11.18 15.74; H113 5.55 9.96 16.08; H114 5.46 12.17 16.58; I115 2.58 12.69 16.49; O116 3.41 9.91 15.34; H117 2.60 10.24 14.85; H118 3.83 9.18 14.83", "saddle 2": "Si74 1.21 10.58 12.38; O98 1.28 11.21 13.87; H102 -1.51 10.85 15.01; O105 5.01 11.68 14.28; Si112 4.45 10.96 15.62; H113 5.59 10.27 16.27; H114 3.81 11.96 16.49; I115 -1.99 11.78 16.25; O116 3.27 9.88 15.25; H117 1.88 10.72 14.48; H118 3.60 9.10 14.77", "the path's end": "Si74 1.21 10.59 12.38; O98 1.31 11.23 13.86; H102 -3.24 11.08 14.67; O105 5.01 11.67 14.27; Si112 4.45 10.97 15.62; H113 5.58 10.30 16.28; H114 3.80 11.98 16.47; I115 -3.86 11.98 15.87; O116 3.26 9.88 15.26; H117 1.88 10.73 14.48; H118 3.60 9.10 14.79"}, "run_times": ["search for the lowest product with the learned potential PET-MAD and D3(BJ), 2 runs (117 to 118 atoms): 386 to 542 s each on 16 vCPUs (Intel Xeon).", "first guesses at the step's saddles with the learned potential PET-MAD and D3(BJ), 2 runs (117 to 118 atoms): 286 to 345 s each on 16 vCPUs (AMD EPYC, Intel Xeon).", "relaxations with a learned potential, and not DFT, 3 runs (115 to 118 atoms): 37 to 44 s each on one shared H100.", "checks of the proposed structures with the learned potential PET-MAD and D3(BJ), 3 runs (117 to 118 atoms): 32 to 323 s each on 8 vCPUs (AMD EPYC, Intel Xeon).", "r²SCAN+rVV10 relaxation in our DFT code, with the learned potential PET-MAD choosing the steps, 17 runs (112 to 118 atoms): 25 to 98 s each on 16 vCPUs (AMD EPYC, Intel Xeon).", "r²SCAN+rVV10 single point in our DFT code, with a search for lower electronic states, 24 runs (112 to 118 atoms): 40 to 107 s each on 16 vCPUs (AMD EPYC, Intel Xeon).", "r²SCAN+rVV10 relaxation of a molecule in our DFT code, with the learned potential PET-MAD choosing the steps, 3 runs (2 to 5 atoms): 12 to 25 s each on 8 vCPUs (AMD EPYC).", "r²SCAN+rVV10 single point of a molecule in our DFT code, with a search for lower electronic states, 3 runs (2 to 5 atoms): 15 to 23 s each on 8 vCPUs (AMD EPYC).", "search for the step's paths with the learned potential PET-MAD and D3(BJ) (118 atoms): 6,531 s on 16 vCPUs (AMD EPYC).", "searches for saddles and their ends with a learned potential, and not DFT, 3 runs (118 atoms): 38 to 475 s each on one shared H100.", "turning groups about their bonds, with no energies: 2 s on 4 vCPUs (AMD EPYC).", "r²SCAN+rVV10 search for saddles and their ends in our DFT code, with the learned potential PET-MAD choosing the steps (118 atoms): 1,623 s on 16 vCPUs (AMD EPYC).", "rev-vdW-DF2 single point of a molecule in our DFT code, with a search for lower electronic states, 2 runs (2 to 3 atoms): 11 to 21 s each on 8 vCPUs (AMD EPYC).", "RPBE single point of a molecule in our DFT code, with a search for lower electronic states, 2 runs (2 to 3 atoms): 6 to 10 s each on 8 vCPUs (AMD EPYC).", "HSE06-D3(BJ) single point of a molecule in our DFT code, with a search for lower electronic states, 2 runs (2 to 3 atoms): 12 to 21 s each on 8 vCPUs (AMD EPYC).", "ωB97M-V single point of a molecule in our DFT code, with a search for lower electronic states, 2 runs (2 to 3 atoms): 34 to 63 s each on 8 vCPUs (AMD EPYC).", "rev-vdW-DF2 single point in our DFT code, with a search for lower electronic states (115 atoms): 45 s on 16 vCPUs (AMD EPYC).", "RPBE single point in our DFT code, with a search for lower electronic states (115 atoms): 34 s on 16 vCPUs (AMD EPYC).", "HSE06-D3(BJ) single point in our DFT code, with a search for lower electronic states (115 atoms): 13 s on one H200.", "ωB97M-V single point in our DFT code, with a search for lower electronic states (115 atoms): 24 s on one H200.", "rev-vdW-DF2 single points on 6 structures in our DFT code, with a search for lower electronic states (118 atoms): 281 s on 16 vCPUs (AMD EPYC).", "RPBE single points on 6 structures in our DFT code, with a search for lower electronic states (118 atoms): 199 s on 16 vCPUs (AMD EPYC).", "HSE06-D3(BJ) single points on 6 structures in our DFT code, with a search for lower electronic states (118 atoms): 68 s on one H200.", "ωB97M-V single points on 6 structures in our DFT code, with a search for lower electronic states (118 atoms): 151 s on one H200.", "r²SCAN+rVV10 force constants by finite differences in our DFT code, 7 runs (115 to 118 atoms): 434 to 670 s each on 16 vCPUs (AMD EPYC).", "r²SCAN+rVV10 force constants by finite differences in our DFT code, 2 runs (2 to 3 atoms): 35 to 36 s each on 8 vCPUs (AMD EPYC).", "single points of a molecule or a capped cluster in HSE06-D3(BJ), ωB97M-V, r²SCAN+rVV10, in a triple-zeta basis, in our DFT code, 9 runs (2 to 15 atoms): 4 to 18 s each on 8 vCPUs (AMD EPYC).", "CCSD(T) of a molecule or a capped cluster in a triple-zeta basis, with MP2 in a quadruple-zeta one, in our DFT code, 6 runs (12 to 15 atoms): 33 to 56 s each on 16 vCPUs (AMD EPYC).", "CCSD(T) of a molecule or a capped cluster in a triple-zeta basis, with MP2 in a quadruple-zeta one, in our DFT code, 3 runs (2 to 13 atoms): 4 to 69 s each on 8 vCPUs (AMD EPYC)."]}